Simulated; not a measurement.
{"formula": "SrAgScTe3", "space_group": "Pnma", "property": "point defect", "of": {"defect": "Te vacancy", "site": ["Te", "4c", 0.3987, 0.25, 0.0643]}, "method": {"name": "r²SCAN+rVV10 supercell at one k-point, searched from several starting structures in PBEsol, corrected for its size, and set against HSE06's band edges", "program": "VASP 6.6.1, with our DFT code for the band edges and the permittivity, and pydefect 0.10.1 for the correction", "known_error": "Seven anion vacancies' levels were 0.6 eV from measured ones on average; formation energies were 0.5 eV off for Schottky and Frenkel pairs, nearly all in halides, and a like calculation of neutral oxygen vacancies was 0.8 eV off."}, "notes": ["The remaining notes are on the crystal's structure and ground state.", "r²SCAN+rVV10 puts Cu's and Ag's filled d levels too high, so such a compound's gap is typically 0.6 to 1.1 eV too narrow, and can close.", "With spin–orbit coupling a gap in r²SCAN+rVV10 is usually too narrow, so it needn't be nearer the real one than the gap without."], "caution": "Some of these results are doubtful; see the notes after them.", "structure": {"cell": {"a": 14.368, "b": 4.301, "c": 11.276}, "sites": [["Ag", "4c", 0.0075, 0.25, 0.0859], ["Sr", "4c", 0.2756, 0.25, 0.5511], ["Sc", "4c", 0.4871, 0.25, 0.8296], ["Te", "4c", 0.1172, 0.25, 0.8683], ["Te", "4c", 0.1451, 0.25, 0.2616], ["Te", "4c", 0.3987, 0.25, 0.0643]], "relaxed_in": "r²SCAN+rVV10", "starting_structure": "a calculated one from the Open Quantum Materials Database"}, "values": {"host_band_gap_eV": 1.15, "stable_charges": [2, 1], "further_charges_may_be_stable": true, "transition_levels": [{"charges": "+2/+1", "above_valence_band_eV": null, "below_conduction_band_eV": null}], "formation_energy_with_fermi_level_at_valence_band_top_eV": {"+2": 1.77, "+1": null}, "formation_energy_with_fermi_level_in_mid_gap_eV": 2.92, "growth_for_these_energies": {"favours_the_defect": "most", "chemical_potentials_from_elements_at_0_K_eV": {"Te": -0.39}, "in_equilibrium_with": ["elemental Ag", "solid SrTe from the Materials Project", "solid SrSc₂Te₄ from the Materials Project"]}, "opposite_growth": {"chemical_potentials_from_elements_at_0_K_eV": {"Te": 0.0}, "in_equilibrium_with": ["elemental Te"], "adds_to_formation_energy_eV": 0.39}}, "ground_state": {"method": "r²SCAN+rVV10", "program": "our DFT code", "energy_above_hull_meV_per_atom": 0, "magnetic_order": "none"}, "notes_on_the_results": {"notes": ["Charges from +2 to 0 were calculated, in a supercell of 72 atoms whose images lie 11.3 Å apart. There, at one mean-value k-point, away from Γ, VASP relaxed seven defect structures with PBEsol, and then, with r²SCAN+rVV10, the best at each charge that the defect held. A relaxation stops, often at its first step in the second functional, once it is predicted to gain under 4 meV more in the first or 8 meV in the second, and that gain is counted. One that runs out of steps may have up to 50 meV left. The size correction (after Kumagai and Oba) uses a static permittivity taken as 14.7 to 19.1 by axis. In our DFT code's perturbation theory with r²SCAN a polar vibration is too near zero in frequency to fix the permittivity, and that vibration is taken as real and very soft. Of three sites it is on the one that is lowest at a charge of +2, by 0.20 and 0.28 eV in PBEsol. Its other charges were started only there, and on another site its levels may differ.", "Aligned by the mean electrostatic potential, HSE06's valence-band top lies 0.22 eV below r²SCAN+rVV10's, and its conduction-band bottom 0.20 eV above r²SCAN+rVV10's, whose gap is 0.72 eV with the supercell's settings. These values leave out spin–orbit coupling, which narrows the ground state's gap by 0.16 eV. Unless it is said below, a deep level stays put while those edges move, so its depth changes by that edge's shift.", "The level (+2/+1) isn't settled: at a charge of +1, the search for a trapped electron found only one that has at most a quarter of its orbital on any one atom, and whose depth this method can't give. Such a carrier can still be a small polaron that one atom shares with its neighbours. By r²SCAN or r²SCAN+rVV10, with the self-interaction taken out, most that we examined had over two thirds of their orbital on seven atoms. It isn't known whether the defect can turn negative.", "At a charge of +2, its 3 nearest Sc (at first 2.95 Å away) move about 0.3 Å outwards, and its 2 nearest Sr (at first 3.30 Å away) move about 0.1 Å outwards.", "These further numbers aren't settled. At a charge of +1 the search for a trapped electron found one that is bound by 0.44 eV, but only 20% of it lies on its leading atom. The distortion that traps the electron costs 0.24 eV, so that its light would peak at 0.47 eV.", "Whether a charge more negative than +1 is stable isn't known, since that turns on an energy that this method can't give.", "These numbers aren't settled, and are only for information. With the Fermi level at the valence-band top, the formation energy came out at 2.78 eV or less at a charge of +1 and 3.89 eV or less at 0. A bound isn't a run's energy, but that of the next charge with a weakly bound carrier added.", "The remaining notes are on the crystal's structure and ground state.", "The ground state's band edges weren't searched for again with spin–orbit coupling, so its gap with that may be too wide."]}, "run_times": {"this_property": ["Our DFT code, r²SCAN single point (24 atoms, 12 k-points): 25 s on 4 vCPUs (AMD EPYC).", "Our DFT code, r²SCAN single point (24 atoms, 56 k-points): 16 s on 16 vCPUs (AMD EPYC).", "Our DFT code, r²SCAN single point with band energies, 2 runs (24 atoms, 40 k-points): 15 s (bands at 4 k-points) and 51 s (bands at 64 k-points) on 16 vCPUs (AMD EPYC).", "Our DFT code, r²SCAN single point with band energies (24 atoms, 32 k-points, bands at 4 k-points): 75 s on 4 vCPUs (Intel Xeon).", "Our DFT code, HSE06 single point, 2 runs (24 atoms, 12 k-points): 2.7 to 2.9 min each on 32 vCPUs (Intel Xeon).", "Our DFT code, r²SCAN DFPT Γ-point phonons, permittivity and Born charges with their ground state (24 atoms, 56 k-points, 240-point k-mesh for the density and further k-points of its own for the field's response): 22 min on 16 vCPUs (Intel Xeon).", "pydefect, finite-size charge corrections, 10 runs: 2 to 6 s each on 4 vCPUs (AMD EPYC), summing to 30 s.", "Its runs, timed or not, include those on the perfect crystal, and any on an element, but not those behind its hull of competing phases."]}}